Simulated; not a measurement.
{"formula": "Cs3TlCa2Br9", "space_group": "P-3m1", "property": "Bader charges", "method": {"name": "r²SCAN+rVV10, with Bader's analysis of the density", "program": "our DFT code", "known_error": "In our tests on over 100 crystals, our DFT code's and VASP's mean charges of an element differed by 0.01 e in the median, and by about 0.3 e at most, in perchlorates, where our DFT code's match a calculation with all the electrons."}, "notes": ["Sites are numbered by element in the order of the structure's list, and are given only where an element's atoms differ by 0.05 e or more.", "A Bader charge is not an oxidation state: in a salt it's usually smaller, and in an alloy it also counts how the atoms share the space.", "Our own script averages the atoms' charges, and gives any maximum of the density on a bond between two like atoms of a non-metal or metalloid to those atoms.", "The values leave out spin–orbit coupling.", "The remaining notes are on the crystal's structure and ground state.", "r²SCAN+rVV10 can choose the wrong magnetic order, or give one to a crystal that really has none."], "caution": "The crystal's structure or ground state is in some doubt; see the notes after the results.", "values": {"mean_charges_e": {"Cs": 0.88, "Tl": 0.93, "Ca": 1.54, "Br": -0.74}, "charges_of_unlike_sites_e": {"Br1": -0.81, "Br2": -0.71}, "mean_basin_volumes_Å3": {"Cs": 42.5, "Tl": 22.9, "Ca": 13.2, "Br": 41.9}}, "structure": {"cell": {"a": 8.063, "c": 9.884}, "sites": [["Cs", "1a", 0, 0, 0], ["Cs", "2d", "1/3", "2/3", 0.3377], ["Tl", "1b", 0, 0, 0.5], ["Ca", "2d", "1/3", "2/3", 0.8387], ["Br", "3e", 0.5, 0, 0], ["Br", "6i", 0.1697, 0.8303, 0.6689]], "relaxed_in": "r²SCAN+rVV10", "starting_structure": "a calculated one from the Alexandria database"}, "ground_state": {"method": "r²SCAN+rVV10", "program": "our DFT code", "energy_above_hull_meV_per_atom": 51, "magnetic_order": "antiferromagnetic"}, "notes_on_the_results": {"notes": ["The remaining notes are on the crystal's structure and ground state.", "A non-collinear magnetic order, of which none was calculated, is likely to be lower.", "In its magnetic order, a distortion shifts atoms by up to 0.01 Å, which is averaged out in the structure that is given.", "In r²SCAN+rVV10, a gap as narrow as this crystal's is often half the real one, or less.", "By the formula's charges, its Tl has a partly filled s shell, so in the real crystal those ions may split into two valences, and have no moments. In our tests the lowest forms of BaBiO₃, SrBiO₃ and BiO₂ had two Bi sites and no moments."]}, "run_times": {"this_property": ["Our DFT code, r²SCAN+rVV10 single point with Bader charges (30 atoms, 72 k-points, spin-polarised): 2.8 min on 16 vCPUs (Intel Xeon)."]}}